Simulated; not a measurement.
{"what": "the O 1s XPS line, atom by atom", "series": ["the O 1s line in this stack, by the atom's bonds and depth, with typical atoms of the commonest and the most unlike bondings", "the O 1s line of a film, from that of the amorphous InGaZnO₄ beside it, by the film", "the O 1s line of O in each bonding at an interface, from that of the amorphous InGaZnO₄ there, by the stack"], "stack": "amorphous SiO₂ on amorphous InGaZnO₄", "model": "The clean cell has 245 atoms and is 11.0 × 11.0 Å in the plane. It repeats 14 Å of amorphous InGaZnO₄ and 12 Å of amorphous SiO₂, with no vacuum. The periodic stack has 14 Å of amorphous InGaZnO₄ and 12 Å of amorphous SiO₂, with two abrupt interfaces and no hydrogen. Both glasses were melted and quenched together, with walls to keep their cations from mixing, on the learned potential NEP89, and then annealed on the learned potential PET-MAD, while a restraint kept the layers from polarising along the normal. This one was chosen from 8 that r²SCAN relaxed, by their energies, gaps, built-in fields and odd coordinations. r²SCAN aged it by keeping whichever of 644 local disturbances lowered it, and relaxed its atoms and its period at a fixed area. The disorder of so small a cell leaves a built-in field of about 0.6 V/nm in the amorphous SiO₂, in r²SCAN. It is one model of many possible local structures.", "method": "XPS binding energies by ΔSCF in VASP 6.6.1, with plane waves to 420 eV and PAW potentials, in the screened hybrid HSE06, the meta-GGA r²SCAN and the GGA PBEsol, each self-consistent. A binding energy is the total energy with one core electron taken from one atom, less the ground state's, with the atoms held. The valence electrons relax about the hole. The hole is spherical and has no spin, and the other core electrons are frozen, so there are no multiplets, spin–orbit splittings, satellites or widths. The structures were relaxed beforehand in our DFT code's HSE06. The runs have the one k-point (¼, ¼, ¼). The electron leaves the cell, and the hole's periodic images are removed by this study's own solution of Komsa and Pasquarello's model, with the layers' calculated optical permittivities. That leaves a lone hole at its nearest interface, with the thick layer on each side going on for ever, and with any layer of under 8.5 Å between them as it is. No layer has free carriers. The PAW files are Ga_d, In_d, O, Si_GW and Zn. VASP's warning from BRMIX comes once, as a charged cell's run starts from neutral atoms' densities, and is harmless there. Where mixing didn't settle, a run went on by direct minimisation, and any error from FEXCP is that first try's.", "known_errors": "Against measurements, this study's HSE06 values (r²SCAN's at metals) were off on average by 0.32 eV (28.4%) in 55 shifts of atoms at interfaces or defects (with the right sign in 50 of the 51 of 0.3 eV or more), 0.33 eV (12.1%) in 16 shifts between layers (with the right sign in 16 of the 16 of 0.3 eV or more) and 0.42 eV (42% of a typical shift of 1 eV) in 38 lines counted from another element's or from a metal's Fermi level. Our marks are 25% with nine right signs in ten for each of the first two groups, and 0.5 eV for the third. By those, the first misses. Without GeO₂'s values, whose miss led us to change Ge's PAW file, the first group was 0.29 eV (26.6%) off, and the first misses. 49 more measured values have no calculated one. A measured peak's assignment to a bonding is itself often inferred, and some were measured on another shell, as Ga's and Ge's 3d. Of the shifts in the first two groups, O's 12 were 0.50 eV (32.1%) off. As a test of the frozen core, HSE06's shifts between gas molecules were set against all-electron ΔSCF in PySCF: O 1s was, on average over 15 shifts, 0.02 eV (1%) off. In r²SCAN, a cell of twice the area moved six shifts in three clean stacks by up to 0.04 eV (4% of a shift of 1 eV), and a 4 × 4 mesh of k-points by up to 0.01. A shift between two layers includes this model's interface dipole. Its error can only be judged from the band offsets, which have the functional's own error too. In our DFT code's HSE06 its barrier for holes from amorphous InGaZnO₄ into amorphous SiO₂, as a mean over its interfaces, is 0.81 eV (51%) under one laboratory's measurement.", "conventions": "A shift is positive where the binding energy is higher, and counts from a layer's mean line in the clean stack: O 1s from that of the amorphous InGaZnO₄. A mean line is that of the layer's regular inner atoms, with their mean initial state and the mean screening of up to three of them. A shift's initial-state part is that of the core's Kohn–Sham level in the ground state, and its final-state part is the rest, which comes from how the hole is screened. Each binding energy is calculated as a difference from the same line in a gas, and put on an absolute scale by the measured O 1s at 539.9 eV in H₂O (as given in Huang, J. Chem. Theory Comput., 20, 7990, 2024). A shift uses no measured value. The valence edge of amorphous InGaZnO₄ is its bulk's, at the layer's middle in the clean stack, in each functional's own bands, and a crystal's includes spin–orbit coupling. Its distance from this cell's last filled level is our DFT code's, with r²SCAN's for PBEsol. A measurement from the Fermi level is higher by that level's height over the edge. An IAO charge is an atom's charge in our DFT code's intrinsic atomic orbitals, in HSE06, without the hole. Atoms keep their numbers in the clean stack. A depth counts from the plane that divides two layers, which an interface's own atoms can lie on either side of. Interface 1 is amorphous InGaZnO₄ under amorphous SiO₂. Interface 2 is amorphous InGaZnO₄ over amorphous SiO₂.", "mean_lines": [{"line": "O 1s", "layer": "amorphous InGaZnO₄", "inner_atoms": 48, "of_which_a_hole_counts_in_the_mean": 3, "shift_eV": "the zero", "O 1s binding energy from the valence edge of amorphous InGaZnO₄, eV": {"HSE06": 527.8, "r²SCAN": 528.65, "PBEsol": 529.04}, "standard_deviation_of_their_initial_state_shifts_in_PBEsol_eV": 0.29, "slope_of_the_layer's_initial_state_shifts_along_z_in_PBEsol_eV_per_nm": -0.1, "part of the line that is screening by the other layers, in the continuum model, eV": 0.04}, {"line": "O 1s", "layer": "amorphous SiO₂", "inner_atoms": 37, "of_which_a_hole_counts_in_the_mean": 3, "shift_eV": {"HSE06": 1.6, "r²SCAN": 1.64, "PBEsol": 1.53}, "O 1s binding energy from the valence edge of amorphous InGaZnO₄, eV": {"HSE06": 529.41, "r²SCAN": 530.29, "PBEsol": 530.57}, "standard_deviation_of_their_initial_state_shifts_in_PBEsol_eV": 0.22, "slope_of_the_layer's_initial_state_shifts_along_z_in_PBEsol_eV_per_nm": 0.53, "part of the line that is screening by the other layers, in the continuum model, eV": -0.09}], "atoms_with_a_hole": [{"atom": "O62", "place": "6.9 Å into the amorphous InGaZnO₄ from interface 1", "bonds_angstrom": {"Ga16": 1.83, "Zn54": 2.018, "Zn45": 2.049, "Zn60": 2.272}, "iao_charge": -1.12, "O 1s shift, eV": {"HSE06": 0.15, "r²SCAN": 0.15, "PBEsol": 0.17}, "parts_of_PBEsol's_shift_eV": {"initial_state": 0.15, "final_state": 0.02}}, {"atom": "O69", "place": "6.6 Å into the amorphous InGaZnO₄ from interface 1", "bonds_angstrom": {"Ga7": 1.935, "Zn46": 2.052, "Ga5": 2.125, "In40": 2.177}, "iao_charge": -0.89, "O 1s shift, eV": {"HSE06": 0.3, "r²SCAN": 0.29, "PBEsol": 0.3}, "parts_of_PBEsol's_shift_eV": {"initial_state": 0.32, "final_state": -0.02}}, {"atom": "O208", "place": "5.1 Å into the amorphous InGaZnO₄ from interface 1", "bonds_angstrom": {"Ga19": 1.817, "Ga7": 1.915, "In24": 2.181}, "bond_angles_degrees": [107, 117, 136], "iao_charge": -0.81, "O 1s shift, eV": {"HSE06": -0.16, "r²SCAN": -0.15, "PBEsol": -0.16}, "parts_of_PBEsol's_shift_eV": {"initial_state": -0.42, "final_state": 0.26}}, {"atom": "O123", "place": "1.3 Å into the amorphous InGaZnO₄ from interface 1", "bonds_angstrom": {"Ga14": 1.844, "In25": 2.12, "In30": 2.137}, "bond_angles_degrees": [96, 110, 135], "iao_charge": -0.85, "O 1s shift, eV": {"HSE06": -0.23, "r²SCAN": -0.23, "PBEsol": -0.26}, "parts_of_PBEsol's_shift_eV": {"initial_state": -0.44, "final_state": 0.18}}, {"atom": "O67", "place": "1.0 Å into the amorphous InGaZnO₄ from interface 1", "bonds_angstrom": {"Ga1": 1.973, "Zn56": 1.978, "Zn52": 1.988, "In37": 2.07}, "iao_charge": -1.04, "O 1s shift, eV": {"HSE06": 0.03, "r²SCAN": 0.04, "PBEsol": 0.08}, "parts_of_PBEsol's_shift_eV": {"initial_state": -0.17, "final_state": 0.25}}, {"atom": "O176", "place": "0.8 Å into the amorphous InGaZnO₄ from interface 1", "bonds_angstrom": {"Si147": 1.667, "Ga11": 2.045, "In30": 2.194}, "bond_angles_degrees": [109, 123, 127], "iao_charge": -0.86, "O 1s shift, eV": {"HSE06": 0.61, "r²SCAN": 0.61, "PBEsol": 0.52}, "parts_of_PBEsol's_shift_eV": {"initial_state": -0.12, "final_state": 0.64}}, {"atom": "O66", "place": "0.5 Å into the amorphous InGaZnO₄ from interface 1", "bonds_angstrom": {"Si147": 1.627, "In22": 2.213, "In36": 2.313}, "bond_angles_degrees": [93, 132, 132], "iao_charge": -0.89, "O 1s shift, eV": {"HSE06": 0.35, "r²SCAN": 0.37, "PBEsol": 0.27}, "parts_of_PBEsol's_shift_eV": {"initial_state": -0.4, "final_state": 0.67}}, {"atom": "O245", "place": "0.2 Å into the amorphous InGaZnO₄ from interface 1", "bonds_angstrom": {"Si157": 1.628, "Ga1": 1.95, "Zn52": 1.982}, "bond_angles_degrees": [97, 118, 144], "iao_charge": -0.96, "O 1s shift, eV": {"HSE06": 0.5, "r²SCAN": 0.53, "PBEsol": 0.48}, "parts_of_PBEsol's_shift_eV": {"initial_state": -0.38, "final_state": 0.86}}, {"atom": "O177", "place": "1.9 Å into the amorphous SiO₂ from interface 1", "bonds_angstrom": {"Si175": 1.613, "Si165": 1.637}, "bond_angles_degrees": [140], "iao_charge": -0.91, "O 1s shift, eV": {"HSE06": 1.41, "r²SCAN": 1.43, "PBEsol": 1.32}, "parts_of_PBEsol's_shift_eV": {"initial_state": -0.32, "final_state": 1.64}}, {"atom": "O131", "place": "2.1 Å into the amorphous SiO₂ from interface 1", "bonds_angstrom": {"Si167": 1.585, "In28": 1.981}, "bond_angles_degrees": [141], "iao_charge": -0.91, "O 1s shift, eV": {"HSE06": -0.26, "r²SCAN": -0.23, "PBEsol": -0.27}, "parts_of_PBEsol's_shift_eV": {"initial_state": -1.36, "final_state": 1.09}}, {"atom": "O80", "place": "5.8 Å into the amorphous SiO₂ from interface 1", "bonds_angstrom": {"Si159": 1.619, "Si143": 1.623}, "bond_angles_degrees": [123], "iao_charge": -0.93, "O 1s shift, eV": {"HSE06": 1.53, "r²SCAN": 1.56, "PBEsol": 1.43}, "parts_of_PBEsol's_shift_eV": {"initial_state": -0.44, "final_state": 1.87}}, {"atom": "O236", "place": "5.6 Å into the amorphous SiO₂ from interface 2", "bonds_angstrom": {"Si166": 1.616, "Si146": 1.632}, "bond_angles_degrees": [132], "iao_charge": -0.91, "O 1s shift, eV": {"HSE06": 1.89, "r²SCAN": 1.91, "PBEsol": 1.8}, "parts_of_PBEsol's_shift_eV": {"initial_state": -0.09, "final_state": 1.89}}, {"atom": "O96", "place": "5.6 Å into the amorphous SiO₂ from interface 2", "bonds_angstrom": {"Si173": 1.592, "Si146": 1.607}, "bond_angles_degrees": [134], "iao_charge": -0.93, "O 1s shift, eV": {"HSE06": 1.47, "r²SCAN": 1.51, "PBEsol": 1.41}, "parts_of_PBEsol's_shift_eV": {"initial_state": -0.56, "final_state": 1.97}}, {"atom": "O228", "place": "at interface 2", "bonds_angstrom": {"Si155": 1.642, "In21": 2.072, "In39": 2.145}, "bond_angles_degrees": [98, 123, 137], "iao_charge": -0.88, "O 1s shift, eV": {"HSE06": 1.06, "r²SCAN": 1.04, "PBEsol": 0.92}, "parts_of_PBEsol's_shift_eV": {"initial_state": 0.13, "final_state": 0.79}}, {"atom": "O103", "place": "at interface 2", "bonds_angstrom": {"Si153": 1.674, "Ga8": 1.867, "In34": 2.451}, "bond_angles_degrees": [89, 124, 146], "iao_charge": -0.88, "O 1s shift, eV": {"HSE06": 1.46, "r²SCAN": 1.44, "PBEsol": 1.3}, "parts_of_PBEsol's_shift_eV": {"initial_state": 0.56, "final_state": 0.74}}, {"atom": "O198", "place": "0.5 Å into the amorphous InGaZnO₄ from interface 2", "bonds_angstrom": {"Si170": 1.652, "Ga6": 1.96, "Zn42": 2.029}, "bond_angles_degrees": [109, 118, 133], "iao_charge": -0.95, "O 1s shift, eV": {"HSE06": 1.32, "r²SCAN": 1.31, "PBEsol": 1.22}, "parts_of_PBEsol's_shift_eV": {"initial_state": 0.44, "final_state": 0.78}}, {"atom": "O90", "place": "0.6 Å into the amorphous InGaZnO₄ from interface 2", "bonds_angstrom": {"Si155": 1.62, "Zn59": 2.184, "In39": 2.199}, "bond_angles_degrees": [96, 97, 161], "iao_charge": -0.99, "O 1s shift, eV": {"HSE06": 0.33, "r²SCAN": 0.31, "PBEsol": 0.25}, "parts_of_PBEsol's_shift_eV": {"initial_state": -0.42, "final_state": 0.67}}, {"atom": "O213", "place": "0.8 Å into the amorphous InGaZnO₄ from interface 2", "bonds_angstrom": {"Si153": 1.616, "In29": 2.091}, "bond_angles_degrees": [125], "iao_charge": -0.89, "O 1s shift, eV": {"HSE06": 0.42, "r²SCAN": 0.42, "PBEsol": 0.34}, "parts_of_PBEsol's_shift_eV": {"initial_state": -0.38, "final_state": 0.72}}, {"atom": "O117", "place": "2.7 Å into the amorphous InGaZnO₄ from interface 2", "bonds_angstrom": {"Ga3": 1.894, "Zn57": 2.028, "In39": 2.098, "Zn59": 2.139}, "iao_charge": -0.99, "O 1s shift, eV": {"HSE06": 0.95, "r²SCAN": 0.92, "PBEsol": 0.9}, "parts_of_PBEsol's_shift_eV": {"initial_state": 0.86, "final_state": 0.04}}, {"atom": "O125", "place": "5.7 Å into the amorphous InGaZnO₄ from interface 2", "bonds_angstrom": {"Zn48": 1.945, "In38": 2.011, "In33": 2.075}, "bond_angles_degrees": [112, 119, 121], "iao_charge": -0.98, "O 1s shift, eV": {"HSE06": -0.35, "r²SCAN": -0.33, "PBEsol": -0.34}, "parts_of_PBEsol's_shift_eV": {"initial_state": -0.34, "final_state": 0.0}}], "agreement_of_the_functionals_on_those_shifts": {"margin": 0.1, "all methods": {"on_each_atom's_sign": {"agree": 19, "disagree": 0, "too_close_to_tell": 1}, "on_each_pair's_order": {"agree": 166, "disagree": 0, "too_close_to_tell": 24}}, "r²SCAN against HSE06": {"on_each_atom's_sign": {"agree": 19, "disagree": 0, "too_close_to_tell": 1}, "on_each_pair's_order": {"agree": 172, "disagree": 0, "too_close_to_tell": 18}, "mean_difference": 0.006, "mean_absolute_difference_as_percent_of_the_mean_size": 2.3, "mean_absolute_difference_in_changes_between_atoms_as_percent_of_their_mean_size": 2.9}, "PBEsol against HSE06": {"on_each_atom's_sign": {"agree": 19, "disagree": 0, "too_close_to_tell": 1}, "on_each_pair's_order": {"agree": 166, "disagree": 0, "too_close_to_tell": 24}, "mean_difference": -0.055, "mean_absolute_difference_as_percent_of_the_mean_size": 8.5, "mean_absolute_difference_in_changes_between_atoms_as_percent_of_their_mean_size": 7.9}}, "PBEsol's initial-state shifts of all the O atoms, with no hole": [{"layer": "amorphous InGaZnO₄", "bonded_to": "three Ga", "atoms": 2, "mean_eV": 0.35, "range_eV": [0.31, 0.39]}, {"layer": "amorphous InGaZnO₄", "bonded_to": "three Ga and one In", "atoms": 1, "mean_eV": 0.44}, {"layer": "amorphous InGaZnO₄", "bonded_to": "three Ga and one Zn", "atoms": 1, "mean_eV": 0.08}, {"layer": "amorphous InGaZnO₄", "bonded_to": "two Ga and one In", "atoms": 7, "mean_eV": -0.03, "range_eV": [-0.42, 0.39]}, {"layer": "amorphous InGaZnO₄", "bonded_to": "two Ga and two In", "atoms": 3, "mean_eV": 0.04, "range_eV": [-0.07, 0.11]}, {"layer": "amorphous InGaZnO₄", "bonded_to": "two Ga, one In and one Zn", "atoms": 3, "mean_eV": -0.01, "range_eV": [-0.19, 0.32]}, {"layer": "amorphous InGaZnO₄", "bonded_to": "two Ga and one Zn", "atoms": 5, "mean_eV": 0.28, "range_eV": [-0.06, 0.84]}, {"layer": "amorphous InGaZnO₄", "bonded_to": "two Ga and two Zn", "atoms": 2, "mean_eV": -0.05, "range_eV": [-0.16, 0.07]}, {"layer": "amorphous InGaZnO₄", "bonded_to": "two In and one Ga", "atoms": 6, "mean_eV": -0.3, "range_eV": [-0.72, 0.08]}, {"layer": "amorphous InGaZnO₄", "bonded_to": "two In, one Ga and one Zn", "atoms": 6, "mean_eV": -0.2, "range_eV": [-0.44, 0.02]}, {"layer": "amorphous InGaZnO₄", "bonded_to": "one Ga, one In and one Zn", "atoms": 7, "mean_eV": -0.17, "range_eV": [-0.39, 0.06]}, {"layer": "amorphous InGaZnO₄", "bonded_to": "two Zn, one Ga and one In", "atoms": 7, "mean_eV": 0.32, "range_eV": [-0.17, 0.86]}, {"layer": "amorphous InGaZnO₄", "bonded_to": "two Zn and one Ga", "atoms": 1, "mean_eV": -0.07}, {"layer": "amorphous InGaZnO₄", "bonded_to": "three Zn and one Ga", "atoms": 2, "mean_eV": 0.28, "range_eV": [0.15, 0.42]}, {"layer": "amorphous InGaZnO₄", "bonded_to": "three In", "atoms": 1, "mean_eV": 0.09}, {"layer": "amorphous InGaZnO₄", "bonded_to": "three In and one Zn", "atoms": 2, "mean_eV": 0.02, "range_eV": [-0.02, 0.06]}, {"layer": "amorphous InGaZnO₄", "bonded_to": "two In and one Zn", "atoms": 2, "mean_eV": -0.31, "range_eV": [-0.34, -0.29]}, {"layer": "amorphous InGaZnO₄", "bonded_to": "two In and two Zn", "atoms": 4, "mean_eV": -0.07, "range_eV": [-0.42, 0.44]}, {"layer": "amorphous InGaZnO₄", "bonded_to": "three Zn and one In", "atoms": 1, "mean_eV": -0.15}, {"layer": "amorphous InGaZnO₄", "bonded_to": "four Zn", "atoms": 1, "mean_eV": 0.14}, {"layer": "amorphous SiO₂", "bonded_to": "one Ga, one In and one Si", "atoms": 5, "mean_eV": 0.1, "range_eV": [-0.3, 0.56]}, {"layer": "amorphous SiO₂", "bonded_to": "one Ga, one Si and one Zn", "atoms": 5, "mean_eV": 0.06, "range_eV": [-0.38, 0.7]}, {"layer": "amorphous SiO₂", "bonded_to": "two In and one Si", "atoms": 6, "mean_eV": -0.13, "range_eV": [-0.79, 0.4]}, {"layer": "amorphous SiO₂", "bonded_to": "one In and one Si", "atoms": 6, "mean_eV": -1.06, "range_eV": [-1.6, -0.38]}, {"layer": "amorphous SiO₂", "bonded_to": "one In, one Si and one Zn", "atoms": 9, "mean_eV": -0.34, "range_eV": [-0.52, -0.11]}, {"layer": "amorphous SiO₂", "bonded_to": "two Si", "atoms": 53, "mean_eV": -0.33, "range_eV": [-0.84, 0.41]}, {"layer": "amorphous SiO₂", "bonded_to": "two Si and one Zn", "atoms": 1, "mean_eV": 0.08}, {"layer": "amorphous SiO₂", "bonded_to": "one Si and one Zn", "atoms": 1, "mean_eV": -1.1}], "median minutes for one hole on 32 CPUs, with each functional starting from the last one's orbitals": {"PBEsol": 6.9, "r²SCAN": 7.3, "HSE06": 72.4}, "run_times": ["single points of the ground state in VASP, in PBEsol, then r²SCAN, then HSE06 (245 atoms): 4,713 s on 32 vCPUs (Intel Xeon).", "single points with a core hole in VASP, in PBEsol, then r²SCAN, then HSE06, 20 runs (245 atoms): 3,908 to 8,041 s each on 32 vCPUs (AMD EPYC, Intel Xeon)."]}